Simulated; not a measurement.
{"formula": "CaSc3Au4", "space_group": "R-3m", "property": "plasma frequency and Fermi velocity", "method": {"name": "r²SCAN", "program": "The DFT code and BoltzTraP2 26.3.1", "known_error": "In our tests on 28 metals, its plasma frequencies missed the measured ones by 13% in the median and were mostly too high, most of all in the magnets Fe and FeSn, at 1.7 and 2.6 times the measured."}, "notes": ["BoltzTraP2 interpolated the bands from 1030 irreducible k-points. The sums over the Fermi surface are at 300 K, without spin–orbit coupling. The plasma frequency is Drude's, unscreened. All electrons are taken to have one mean free path λ, which isn't calculated. Correlations that make electrons heavier are left out."], "structure": {"cell": {"a": 4.818, "c": 24.237}, "sites": [["Ca", "3a", 0, 0, 0], ["Sc", "3b", 0, 0, 0.5], ["Sc", "6c", 0, 0, 0.2495], ["Au", "6c", 0, 0, 0.1321], ["Au", "6c", 0, 0, 0.3844]], "relaxed_in": "r²SCAN", "starting_structure": "a calculated one from the Alexandria database"}, "values": {"plasma_frequency_eV": 4.54, "rms_fermi_velocity_1e5_m_per_s": 5.43, "resistivity_times_mean_free_path_1e-16_ohm_m2": 13.9, "lowest_plasma_frequency_eV": 3.97, "highest_plasma_frequency_eV": 4.81, "resistivity_times_mean_free_path_along_best_axis_1e-16_ohm_m2": 12.6, "resistivity_times_mean_free_path_along_worst_axis_1e-16_ohm_m2": 17.7}, "ground_state": {"method": "r²SCAN", "program": "dft", "energy_above_hull_meV_per_atom": 35, "magnetic_order": "none"}, "notes_on_the_results": {"notes": ["The plasma frequency is 4.81 eV in the ab plane and 3.97 along c, with a root mean square of 4.54. On their own k-mesh, these sums have 0.54 states per eV and atom at the Fermi level.", "The resistivity times λ is 12.6 × 10⁻¹⁶ Ω m² in the ab plane and 17.7 along c, with a harmonic mean of 13.9."]}, "run_times": {"this_property": ["r²SCAN single point with band energies, 2 runs (8 atoms, 256 k-points): 17 s (bands at 58 k-points) and 23 s (bands at 144 k-points) on 4 vCPUs (AMD EPYC).", "r²SCAN single point with band energies, 5 runs (8 atoms, 256 k-points): from 10 s (bands at 396 k-points) to 17 s (bands at 1,030 k-points) on 16 vCPUs (AMD EPYC), summing to 62 s.", "BoltzTraP2, band interpolation and Boltzmann transport, 4 runs (8 atoms, 5 bands): from 6 s (58 irreducible k-points) to 11 s (1,030 irreducible k-points) on 4 vCPUs (AMD EPYC), summing to 32 s.", "Together these used 21 vCPU-minutes."]}}